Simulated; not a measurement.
{"formula": "Ho2RuB6", "space_group": "Pbam", "property": "relaxed structure and formation energy", "method": {"name": "r²SCAN", "program": "our DFT code", "known_error": "On compounds of trivalent lanthanides with 4f in the core in our tests, it missed measured volumes by 1.5% and five formation enthalpies by 0.1 eV per atom on average. Its competing phases and elements may have used any of our builds. Put on one zero, their energies agreed within 0.13 meV per atom in nine of ten, but about one magnetic run in fifty ended in another state."}, "notes": ["A learned potential took the relaxation's first steps, and DFT finished it. No distortion of lower symmetry was looked for, except any that an order of spins or orbitals brings, so the crystal may be unstable against one.", "The hull is built from a list of measured and predicted phases of these elements, in the same method. Most of those were relaxed by a learned potential and then loosely by DFT, which in a few left the potential's cell as it was.", "The states at the Fermi level are averaged over about 0.1 eV.", "A label such as Ho1 counts that element's sites, in the structure's order.", "Our list of phases has no other structure of this formula, so none was compared.", "Ho is calculated as trivalent, with its 4f electrons held in the core, so their moment and levels are left out. Its PAW file is pslibrary's, regenerated with an added f projector that was set by agreement with VASP.", "Holding 4f in the core leaves false steps in formation energy from one lanthanide to the next. The energy above the hull mostly cancels these steps. A frozen 4f shell overstates the lanthanides' contraction."], "structure": {"cell": {"a": 9.098, "b": 11.461, "c": 3.64}, "sites": [["Ho", "4g", 0.0562, 0.1272, 0], ["Ho", "4g", 0.1777, 0.4141, 0], ["Ru", "4g", 0.1378, 0.6789, 0], ["B", "4h", 0.0166, 0.2872, 0.5], ["B", "4h", 0.0537, 0.5672, 0.5], ["B", "4h", 0.1104, 0.9695, 0.5], ["B", "4h", 0.132, 0.8147, 0.5], ["B", "4h", 0.2093, 0.2336, 0.5], ["B", "4h", 0.2476, 0.58, 0.5]], "relaxed_in": "r²SCAN", "before_relaxation": {"source": "a calculated one from the Materials Project", "space_group": "Pbam", "cell": {"a": 9.103, "b": 11.467, "c": 3.642}, "sites": [["Ho", "4g", 0.0562, 0.1273, 0], ["Ho", "4g", 0.1778, 0.4143, 0], ["Ru", "4g", 0.1376, 0.6788, 0], ["B", "4h", 0.0166, 0.2872, 0.5], ["B", "4h", 0.0538, 0.5671, 0.5], ["B", "4h", 0.1101, 0.9696, 0.5], ["B", "4h", 0.1319, 0.8147, 0.5], ["B", "4h", 0.2093, 0.2337, 0.5], ["B", "4h", 0.2477, 0.5801, 0.5]]}}, "values": {"formation_energy_eV_per_atom": -0.776, "energy_above_hull_meV_per_atom": 0, "band_gap_eV": 0.0, "states_at_fermi_level_per_eV_per_atom": 0.08, "unenhanced_sommerfeld_coefficient_mJ_per_K2_per_mol_of_atoms": 0.2, "density_g_per_cm3": 8.68, "volume_Å3_per_atom": 10.54, "magnetic_order_without_4f_moments": "none", "dimensions_of_bonding": 3, "is_polar": false, "nearest_neighbours_Å": {"B–B": 1.72, "Ru–B": 2.33, "Ho–B": 2.59}, "neighbours": {"Ho1": "12 B at 2.59 to 2.62 Å, 2 Ru at 2.84 and 2.85 Å and 6 Ho at 3.09 to 3.64 Å", "Ho2": "14 B at 2.71 to 2.79 Å, 3 Ru (2 at 3.06 and 1 at 3.18 Å) and 5 Ho at 3.44 to 3.64 Å", "Ru": "10 B at 2.33 to 2.40 Å and 5 Ho at 2.84 to 3.18 Å", "B1, B2, B5 and B6": "3 B at 1.72 to 1.86 Å, 2 Ru at 2.33 to 2.38 Å and 4 Ho at 2.60 to 2.79 Å", "B3": "3 B (1 at 1.79, 1 at 1.81 and 1 at 2.13 Å, the nearest two 128° apart) and 6 Ho (2 at 2.61, 2 at 2.62 and 2 at 2.73 Å)", "B4": "3 B (1 at 1.72 and 2 at 1.79 Å), 2 Ru at 2.40 Å and 4 Ho (2 at 2.59 and 2 at 2.76 Å)"}, "shortest_distances_of_other_pairs_Å": {"Ru–Ru": 3.64}, "lowest_mixture_of_other_formulas": [{"formula": "Ho3RuB7", "space_group": "Cmcm", "share_of_atoms": 0.489, "formation_energy_eV_per_atom": -0.74, "structure_is_by_analogy": true}, {"formula": "HoRuB4", "space_group": "Pbam", "share_of_atoms": 0.4, "formation_energy_eV_per_atom": -0.715, "structure_is_from": "the Materials Project"}, {"formula": "HoB4", "space_group": "P4/mbm", "share_of_atoms": 0.111, "formation_energy_eV_per_atom": -0.671, "structure_is_from": "the Materials Project"}], "energy_above_that_mixture_meV_per_atom": -54}, "notes_on_the_results": {"notes": ["The formation energy is relative to hcp Ho (taken without spin, though weak 5d moments would lower that metal by about 20 meV per atom in r²SCAN with 4f frozen), hcp Ru and α-rhombohedral B.", "The relaxed crystal is itself among the listed phases, one from the Materials Project, and the Materials Project or the COD lists a sample in its space group.", "No lower state came from starting with parallel spins."]}, "run_times": {"relaxation_and_ground_state": ["The learned potential PET-OMat, first guess at the structure, which DFT may not use (36 atoms): 9 s on 4 vCPUs (AMD EPYC).", "Our DFT code, r²SCAN single point, 5 runs (36 atoms): from 10 s (84 k-points, light settings) to 20 s (240 k-points) on 16 vCPUs (AMD EPYC), summing to 74 s.", "Our DFT code, r²SCAN relaxation (36 atoms, 108 k-points, 5 steps): 21 s on 16 vCPUs (AMD EPYC).", "Our DFT code, r²SCAN single point with band energies (36 atoms, 144 k-points, bands at 132 k-points): 21 s on 16 vCPUs (AMD EPYC).", "Together these used 32 vCPU-minutes."]}}